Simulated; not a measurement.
{"formula": "Na2Mn(SO4)2·2H2O", "space_group": "P2_1/c", "property": "band gap", "method": {"name": "HSE06, without phonons or spin–orbit coupling", "program": "dft", "known_error": "We have no test on such salts of divalent manganese, and in our tests on ten ionic halides without moments, to which it gave 4 to 6 eV, HSE06 was 1.1 to 2.6 eV narrower than the measured band gap."}, "notes": ["Whether the gap is direct is judged in the zone of the magnetic cell, which is twice as large as the crystal's primitive cell and folds its bands.", "Excitations within a partly filled d shell can absorb light far below this gap.", "The remaining notes are on the crystal's structure and ground state.", "r²SCAN+U can choose the wrong magnetic order, or give one to a crystal that really has none."], "structure": {"cell": {"a": 5.768, "b": 12.93, "c": 5.507, "beta": 106.35}, "sites": [["Na", "4e", 0.421, 0.119, 0.7438], ["Mn", "2a", 0, 0, 0], ["H", "4e", 0.0924, 0.2071, -0.0041], ["H", "4e", 0.3195, 0.1571, 0.1842], ["S", "4e", 0.2302, 0.6177, 0.074], ["O", "4e", 0.006, 0.1685, 0.4848], ["O", "4e", 0.1906, 0.1436, 0.0269], ["O", "4e", 0.2368, 0.5421, 0.8702], ["O", "4e", 0.2776, 0.5596, 0.318], ["O", "4e", 0.4277, 0.693, 0.0912]], "relaxed_in": "r²SCAN+U (U = 1.7 eV on Mn)", "starting_structure": "a measured one from the Crystallography Open Database"}, "values": {"band_gap_eV": 5.94, "gap_type": "indirect", "least_direct_gap_eV": 6.01, "sizes_of_the_largest_moments_within_atomic_spheres_μB": {"Mn": 4.28}}, "ground_state": {"method": "r²SCAN+U", "program": "dft", "energy_above_hull_meV_per_atom": 0, "band_gap_eV": 4.83, "magnetic_order": "antiferromagnetic"}, "run_times": {"this_property": ["HSE06 single point with band energies (76 atoms, 8 k-points, bands at 4 k-points, spin-polarised): 2.4 min on 32 vCPUs (AMD EPYC)."]}}